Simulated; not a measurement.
{"property": "capture of carriers at a defect's level", "host": "wurtzite ZnO", "formula": "ZnO", "space_group": "P6_3mc", "defect": "Mo on a site of Zn", "symbol": "Mo_Zn", "level": "(+4/+3)", "series": ["Capture at the levels of Mo_Zn in wurtzite ZnO", "Capture at the (+4/+3) level of Mo_Zn in wurtzite ZnO, alone and with a neighbouring defect", "Capture at the (+4/+3) level of defects on a site of Zn in wurtzite ZnO", "Capture at the (+4/+3) level of Mo on a cation's site, in several hosts"], "method": "Every value is calculated by DFT, and not measured, in our plane-wave PAW DFT code. Each is under its method's name: the screened hybrid HSE06; DD-r²SCAN, which is r²SCAN with a share of 1/ε∞ = 0.229 of unscreened exact exchange; the middle-range hybrid HISS; or plain r²SCAN, whose gap is too narrow. The cell has 140 sites, on r²SCAN's lattice, with one mean-value k-point and smooth cutoffs centred on 510 eV (HSE06 and HISS) and 540 eV (DD-r²SCAN and r²SCAN). Each charge's start came from a search of many sites, shapes and spins in r²SCAN and HSE06. HSE06 relaxed those starts. To find two states that a downhill path joins, one charge's structure is then given the other charge and relaxed. Each method relaxed both states at those spins, and followed each along the line through the minima, with closed shells kept unpolarised. Lower electronic states were searched for at both minima's structures, and not at the other points. The points take a looser SCF tolerance than the default, which moved a test's energy by under 0.2 meV. Where the carrier leaves its orbital on the defect, the difference of the two curves is extended as a straight line. Levels have Kumagai and Oba's correction (Phys. Rev. B 89, 195205), and count from that method's own band edges. The ions beyond the cell are added, as a second vibration that a point charge displaces, to the relaxation energies, Huang–Rhys factors, light, barriers and cross-sections. Cross-sections follow Alkauskas, Yan and Van de Walle (Phys. Rev. B 90, 075202), on each method's anharmonic curves. All take HSE06's electron–phonon coupling with the bands within 26 meV of the edge, uncorrected for the cell's charge, and a point charge's Sommerfeld factor at HSE06's harmonic mean mass. That analysis is by our own code. There is no spin–orbit coupling, dispersion term, vibrational entropy or narrowing of the gap by vibrations.", "lab_check": {"result": "This kind missed most of the marks that were set before it was compared with measurements. Only its levels passed. The figures are HSE06's, mostly for Si, Ge and GaN, and no gate oxide or silicon nitride was checked.", "levels": "Passed in HSE06 and DD-r²SCAN, and missed in the other two. 55 of 57 were found, and missed by 0.13 eV on average (10% of the gap), and by up to 0.67. DD-r²SCAN's missed by 0.13, HISS's by 0.18 and r²SCAN's by 0.28. Differences within a host missed by 0.14 eV, which is 90% of their mean size, though those over 0.2 eV had the right sign in 93% of pairs. The only three in oxides (Ga₂O₃ and ZnO) were all about 0.4 eV too shallow (34 to 71% of their depth). HSE06's gaps of GaN and AlN are 8% too narrow, and the other hybrids' 5 to 16% too wide. Oxides' gaps may be further off.", "relaxation_energies": "Missed. 20 were too large by 0.17 eV on average (53% of the measured mean), as an offset and not a factor, and the other hybrids' were larger still. In GaN about 0.07 eV of that comes from how the measured ones are defined. Changes within a host were good to 28%, and those over 0.1 eV had the right sign in 96% of pairs. Ten phonon energies were 37% too low, largely as they leave out the ions beyond the cell.", "light": "Missed. All 16 energies were too low, by 0.45 eV on average (17%; DD-r²SCAN's missed by 12% and HISS's by 11%) and by up to 1.3 in ZnO, though changes over 0.2 eV within a host all had the right sign. Ten widths in GaN were within 11% on average, but their order was unreliable.", "cross_sections": "Missed badly. 30 of 44 got a value. The 16 that release under three times their relaxation energy were off by a median factor of 10, and by up to 10⁵. The other 14 were off by a median factor of about 6,000, and by up to 10¹⁰ or more, nearly all too low, as were all 7 at attractive centres.", "barriers": "Missed. The cross-sections' own had a value for only 11, which missed by 0.02 eV on average, or as much as their size. Of the 16 classical barriers on the curves, 8 were under 0.1 eV, and the rest were 0.12 to 2.3 eV. So a high barrier or a small cross-section here doesn't show that the real capture is slow."}, "known_error": "A random sample, of 69 levels of 25 defects, was repeated in HSE06 in a cell about twice as large, at one k-point. In gaps over 2 eV the levels moved by 0.3% of the gap on average, the relaxation energies by 1.5% of their mean and the barriers by 5% of theirs. In narrower gaps those were 1.3%, 7% and 27%, the last mostly in a few cases. Cross-sections typically moved under twofold, but at worst by over 10⁵ (in Ge). By the later, fuller set of those repeats, about one in nine distances between the minima, and one in seven Huang–Rhys factors, moved by 10% or more. Searching 26 crossings in all coordinates changed their barriers by about 20% of their mean, and lowered 5 by over 0.1 eV. In a small cell, VASP's HSE06 repeated 172 sums of the two relaxation energies to 0.3% of their mean in the wider gaps, and to 0.5% in the narrower. In one more it ended in another electronic state, and was 55% higher. A barrier that rests on an extended curve is rough. Searching 47 defects again, with three times the random moves, found a state that was over 0.1 eV lower at 5 of their 154 stable charges (3%), all in oxides.", "definitions": "Q is the mass-weighted distance along the straight line from the higher charge's minimum (x = 0) to the lower's (x = 1). A charge's relaxation energy is its energy at the other's structure above its own minimum. Its phonon energy is from the cell's curvature along Q about that minimum, and its Huang–Rhys factor counts the phonons in its relaxation. A barrier on the curves is the least classical energy at which the two states meet, with the carrier at its band's edge. Tunnelling or a crossing off the line can make a real activation energy far lower, and a repulsive centre's field adds to it. Marcus's is (released − λ)²/4λ, for the mean relaxation energy λ, where the two are within twofold. A capture is inverted if it releases more than the final charge's relaxation energy. Light's energies are vertical ones, between the level and that band's edge. They're given where they lie in the gap and both charges keep the carrier on the defect, and don't show that it glows. A width is at half height, for a Gaussian. It takes one vibration along the line for all those in the cell, and so is narrower than they would give wherever soft and stiff ones both take part. A cross-section is for direct capture by many phonons alone, into one final structure, and is the coefficient over √(3kT/m), with the density-of-states mass. It leaves out capture through excited or hydrogen-like states, other vibrations, Auger capture and light, so a real one can be far larger. The carrier is taken to be in its band, though many oxides trap holes by themselves. A host's atom between the sites, with an empty site beside it, has sometimes just swung aside by about 1 Å, with its bonds whole. A small v is a vacancy.", "notes_with_values_in_HSE06_unless_they_name_another_method": ["Some of these results are doubtful; see the notes after them."], "band_gap_eV": {"HSE06": 2.54, "DD-r²SCAN": 3.35, "HISS": 3.46, "r²SCAN": 1.26}, "level_above_valence_band_eV": {"HSE06": 0.43, "DD-r²SCAN": 0.7, "HISS": 0.61, "r²SCAN": -0.26}, "distance_between_the_minima_u½Å": {"HSE06": 3.44, "DD-r²SCAN": 3.5, "HISS": 3.53, "r²SCAN": 3.19}, "longest_move_of_an_atom_Å": {"HSE06": 0.16, "DD-r²SCAN": 0.16, "HISS": 0.16, "r²SCAN": 0.15}, "part_of_each_relaxation_energy_from_ions_beyond_the_cell_eV": 0.21, "states": [{"charge": 4, "net_spin_μB": 0, "structure_in_HSE06": "One Mo lies on a 4-fold site of Zn, with 5 O at 1.78 to 2.27 Å. Of the host's other atoms, these have drawn apart: Zn–O from 1.98 to 3.25 Å.", "relaxation_energy_eV": {"HSE06": 1.03, "DD-r²SCAN": 1.08, "HISS": 1.17, "r²SCAN": 0.82}, "phonon_energy_meV": {"HSE06": 25, "DD-r²SCAN": 26, "HISS": 27, "r²SCAN": 24}, "Huang_Rhys_factor": {"HSE06": 35.0, "DD-r²SCAN": 37.0, "HISS": 39.0, "r²SCAN": 29.0}}, {"charge": 3, "net_spin_μB": 1, "structure_in_HSE06": "One Mo lies on a 4-fold site of Zn, with 5 O at 1.78 to 2.15 Å. Of the host's other atoms, these have drawn apart: Zn–O from 1.98 to 3.25 Å.", "relaxation_energy_eV": {"HSE06": 1.16, "DD-r²SCAN": 1.21, "HISS": 1.29, "r²SCAN": 0.94}, "phonon_energy_meV": {"HSE06": 26, "DD-r²SCAN": 26, "HISS": 27, "r²SCAN": 25}, "Huang_Rhys_factor": {"HSE06": 39.0, "DD-r²SCAN": 41.0, "HISS": 43.0, "r²SCAN": 32.0}}], "electron_capture": {"reaction": "Mo_Zn(+4) + e⁻ → Mo_Zn(+3)", "centre": "attractive", "energy_released_eV": {"HSE06": 2.12, "DD-r²SCAN": 2.65, "HISS": 2.85, "r²SCAN": 1.51}, "barrier_rests_on_an_extended_curve_in": "HSE06, DD-r²SCAN, HISS and r²SCAN", "Marcus's_barrier_eV": {"HSE06": 0.24, "DD-r²SCAN": 0.49, "HISS": 0.53, "r²SCAN": 0.11}, "emitted_light_eV": {"HSE06": 0.96, "DD-r²SCAN": 1.44, "HISS": 1.56, "r²SCAN": 0.57}, "its_width_at_0_K_eV": {"HSE06": 0.47, "DD-r²SCAN": 0.48, "HISS": 0.5, "r²SCAN": 0.39}, "doubts_on_the_cross_section": "The coupling along the line is very weak, as it is where symmetry forbids it, so other vibrations, or a band just past the edge, may carry the capture. An attractive centre often captures much faster through its hydrogen-like states.", "direct_multiphonon_cross_section_at_300_K_cm²": {"HSE06": 5e-19, "DD-r²SCAN": 9.8e-22, "HISS": 2.7e-22, "r²SCAN": 6.8e-18}, "its_range_among_the_hybrids_in_decades": 3.3, "in_HSE06": {"coupling_eV_per_u½Å": 0.0006, "coupling_taken_at": "Mo_Zn(+3)", "Sommerfeld_factor_at_300_K": 36.0, "coefficient_at_300_K_cm³_per_s": 1.2e-11, "cross_section_cm²": {"150 K": 1.3e-19, "450 K": 1.3e-18}, "its_activation_energy_near_300_K_eV": 0.06}}, "hole_capture": {"reaction": "Mo_Zn(+3) + h⁺ → Mo_Zn(+4)", "centre": "repulsive", "energy_released_eV": {"HSE06": 0.43, "DD-r²SCAN": 0.7, "HISS": 0.61, "r²SCAN": -0.26}, "barrier_on_the_curves_eV": {"DD-r²SCAN": 0.04, "HISS": 0.08}, "Marcus's_barrier_eV": {"HSE06": 0.1, "DD-r²SCAN": 0.04, "HISS": 0.08, "r²SCAN": 0.37}, "absorbed_light_that_frees_the_carrier_eV": {"HSE06": 1.58, "DD-r²SCAN": 1.91, "HISS": 1.9, "r²SCAN": 0.68}, "doubts_on_the_cross_section": "A point charge overstates the repulsion of so heavy or weakly screened a carrier.", "direct_multiphonon_cross_section_at_300_K_cm²": {"HSE06": "under 1e-24", "DD-r²SCAN": "under 1e-24", "HISS": "under 1e-24", "r²SCAN": "under 1e-24"}, "in_HSE06": {"coupling_eV_per_u½Å": 0.0012, "coupling_taken_at": "Mo_Zn(+4)", "Sommerfeld_factor_at_300_K": 6.5e-08}}, "agreement_between_methods": {"the_level_lies": {"in the gap's lower half": "HSE06, DD-r²SCAN and HISS", "outside the gap": "r²SCAN"}, "the_lower_barrier_on_the_curves_is": {"the hole's": "HSE06, DD-r²SCAN and HISS", "the electron's": "r²SCAN"}, "the_electron's_capture_is": {"inverted": "HSE06, DD-r²SCAN, HISS and r²SCAN"}, "the_hole's_capture_is": {"not inverted": "HSE06, DD-r²SCAN, HISS and r²SCAN"}, "range_of_λ_among_the_hybrids_as_percent_of_its_mean": 12}, "atoms_in_HSE06": {"orbital_that_takes_the_carrier": "By Löwdin's projections at x = 0.5 and one k-point, which can make like atoms differ, it has 63% on Mo1 (mostly d), 9% on O4 (mostly p), 8% on O3 (mostly p) and 8% on O1 (mostly p), and 0% on the half of the atoms that is furthest from the defect.", "bonds_and_near_distances_that_change_most_Å_from_+4_to_+3": ["O3–Zn1 2.372 → 2.182", "Zn4–O4 2.284 → 2.093", "Zn3–O4 2.282 → 2.093", "Zn2–O1 2.375 → 2.189", "O4–Mo1 1.802 → 1.963", "Zn5–O4 2.286 → 2.130"], "columns": "atom | place at x = 0, in Å from the defect's middle | move to x = 1, in Å | moments at x = 0 and 1, in μB | Bader charges likewise", "nearest_atoms": ["Mo1 | 0.00 0.00 0.00 | 0.00 -0.07 -0.10 | 0.00 0.79 | 2.84 2.58", "O1 | -1.52 0.88 -0.28 | -0.04 0.05 -0.04 | 0.00 0.05 | -1.10 -1.20", "O2 | 0.00 -1.76 -0.29 | 0.00 -0.08 0.04 | 0.00 -0.01 | -1.11 -1.13", "O3 | 1.52 0.88 -0.28 | 0.04 0.04 -0.04 | 0.00 0.05 | -1.11 -1.20", "O4 | 0.00 0.00 1.80 | 0.00 0.02 0.06 | 0.00 0.06 | -1.12 -1.24", "O5 | 0.00 0.00 -2.27 | 0.00 -0.02 0.02 | 0.00 0.01 | -1.31 -1.30", "Zn1 | 1.65 0.96 -2.65 | 0.04 0.02 0.15 | 0.00 0.01 | 1.31 1.32", "Zn2 | -1.65 0.96 -2.65 | -0.04 0.02 0.15 | 0.00 0.01 | 1.31 1.32", "Zn3 | 1.75 1.02 2.85 | -0.12 -0.07 -0.07 | 0.00 0.01 | 1.32 1.32", "Zn4 | -1.75 1.02 2.85 | 0.12 -0.07 -0.07 | 0.00 0.01 | 1.32 1.32", "Zn5 | 0.00 -2.03 2.85 | 0.00 0.13 -0.06 | 0.00 0.00 | 1.32 1.32"]}, "curves_in_HSE06": {"columns": "x | Q in u½Å | the cell's energy in eV above its own minimum, of Mo_Zn(+4) | of Mo_Zn(+3). Brackets mark a point that the curve leaves out, as one charge's electrons are changing their state there or before it, and a dash one that wasn't obtained.", "points": ["-1.52 | -5.22 | 2.625 | –", "-1.15 | -3.95 | 1.422 | –", "-0.78 | -2.68 | 0.621 | –", "-0.40 | -1.38 | 0.155 | (1.687)", "0.00 | 0.00 | 0.000 | 0.947", "0.25 | 0.86 | 0.056 | 0.533", "0.50 | 1.72 | 0.217 | 0.237", "0.75 | 2.58 | 0.475 | 0.060", "1.00 | 3.44 | 0.825 | 0.000", "1.38 | 4.77 | 1.535 | 0.145", "1.78 | 6.12 | 2.484 | 0.614", "2.16 | 7.43 | (3.600) | 1.424", "2.53 | 8.72 | (4.924) | 2.635"]}, "host_crystal": {"primitive_cell_Å": ["3.2354 0.0000 0.0000", "-1.6177 2.8020 0.0000", "0.0000 0.0000 5.2115"], "supercell_matrix": [[2, 4, -1], [1, -3, -1], [-4, -3, -1]], "nearest_image_Å": 12.4, "means_over_directions_in_r²SCAN": {"optical_permittivity": 4.36, "static_permittivity": 9.08, "mean_longitudinal_optical_phonon_meV": 70}, "masses_of_one_band_and_valley_in_HSE06": {"electron": {"density_of_states": 0.25, "harmonic_mean": 0.25}, "hole": {"density_of_states": 1.7, "harmonic_mean": 0.7}}}, "notes_on_the_results": {"notes_with_values_in_HSE06_unless_they_name_another_method": ["In HSE06, DD-r²SCAN, HISS and r²SCAN the charge correction of Mo_Zn(+4) is large or fits poorly, so the level is less sure.", "In r²SCAN the level lies outside the gap, so one of the two charges would give up its carrier to a band."]}, "run_times": ["HSE06 relaxation and search for lower electronic states in our DFT code, 3 runs (140 atoms): 19 to 37 s each on one H100.", "HSE06 in our DFT code: both charges' relaxations, the points of both curves, and the searches for lower electronic states (140 atoms): 191 s on one H100.", "HSE06 relaxation of the perfect supercell, and band edges in the primitive cell, in our DFT code (140 atoms): 13 s on one H200.", "HSE06 electron–phonon couplings with the band edges in our DFT code (140 atoms): 118 s on one H100.", "DD-r²SCAN in our DFT code: both charges' relaxations, the points of both curves, and the searches for lower electronic states (140 atoms): 243 s on one H100.", "DD-r²SCAN relaxation of the perfect supercell, and band edges in the primitive cell, in our DFT code (140 atoms): 17 s on one H200.", "HISS in our DFT code: both charges' relaxations, the points of both curves, and the searches for lower electronic states (140 atoms): 247 s on one H100.", "HISS relaxation of the perfect supercell, and band edges in the primitive cell, in our DFT code (140 atoms): 26 s on one H200.", "r²SCAN in our DFT code: both charges' relaxations, the points of both curves, and the searches for lower electronic states (140 atoms): 779 s on 32 vCPUs (AMD EPYC 9755).", "r²SCAN relaxation of the perfect supercell, and band edges in the primitive cell, in our DFT code (140 atoms): 12 s on 32 vCPUs (AMD EPYC)."]}